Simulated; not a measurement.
{"material": "amorphous SiO₂/largely crystalline HfO₂ with an oxide layer of 75% Rb and 25% U", "family": "dipole layers between amorphous silica and largely crystalline hafnia", "design": {"dopant": "Rb", "codopant": "U", "share": 25}, "added_cations_1e14_per_cm2": {"Rb": 5.44, "U": 1.81}, "method": "Learned potentials made this structure. NEP89 quenched the two films, and PET-MAD relaxed them, and then, with every mass set to 25 u, melted the middle of the stack at 5000 K, held it at 3200 K for 4.5 ps, cooled it to 1400 K in 9 ps and then to 100 K, and relaxed it. r²SCAN at 500 eV (PAW, Γ point, dipole correction) then relaxed it for up to 12 steps, towards 0.12 eV/Å. Atoms tagged 0 stayed where the potentials put them, and those tagged 2 moved as one body. The undoped stacks' and crystalline oxides' values were calculated beforehand in the DFT code, with the same PAW files. A threshold shift is the vacuum step of a blank, which is the same stack with a layer of HfO₂, less this stack's.", "check_against_measurements": "This method missed its check: for six elements, differences between mean shifts were 0.32 V off, where 0.25 was allowed and predicting no change gives 0.44. That supports a large change's direction, and not its size. The other quantities are unchecked. No measured shift was compared for Rb. No measured shift was compared for U.", "limits": "There is no silicon channel, gate metal or fixed charge, and the layer was put at the interface by hand. The potentials have no explicit long-range electrostatics. PET-MAD's energies favour large dipoles more than r²SCAN's do, so it probably exaggerates differences between layers. The slab's free faces can set its gap. The melt's height is fixed by an assumed volume for each oxide, which the added thickness mostly repeats.", "note": "This is one small glass. Its step scatters from glass to glass by 0.6 to 1.2 V, depending on the layer, so only the mean of many is a prediction. A state's shares are as the DFT code divides it among the atoms, and another division would give other shares.", "zero_of_the_shifts": "The blank only adds HfO₂ to HfO₂, which should shift nothing, yet its vacuum step lies 0.26 ± 0.05 V from that of the stack with no layer, for an unknown cause. So the zero of these shifts is unsure by about that much, and those from the blank were mostly more negative than the measured ones.", "threshold_shift_of_all_cells_V": {"mean": -1.321, "standard_error": 0.109, "cells": 113, "mean_from_the_stack_with_no_layer": -1.048}, "r2SCAN": {"vacuum_step_hafnia_less_silica_eV": 0.591, "slab_gap_eV": 2.247, "highest_filled_state_shares": {"O": 0.89, "Si": 0.0, "Hf": 0.02, "Rb": 0.0, "U": 0.08}, "lowest_empty_state_shares": {"O": 0.08, "Si": 0.0, "Hf": 0.0, "Rb": 0.0, "U": 0.91}, "threshold_shift_V": -1.387, "largest_force_left_eV_per_angstrom": 0.117, "dopants": {"Rb": {"effective_coordination_number": 4.94, "oxygen_bond_angstrom": 2.904, "share_of_its_oxygens_on_Si": 0.39, "share_of_its_oxygens_on_Hf": 0.43}, "U": {"effective_coordination_number": 3.67, "oxygen_bond_angstrom": 1.982, "share_of_its_oxygens_on_Si": 0.0, "share_of_its_oxygens_on_Hf": 0.5}}, "Si_O_Si_bridges": 47, "oxygens_on_one_Si": 2, "O_O_bonds": 0}, "structure_from_the_learned_potentials": {"cell_angstrom": [10.5, 10.5, 30.0], "elements": "O Si O O Si O O O Si O O O Si Si O O Si O O Si Si Si O O O O O O O Si Si O O Si O Si Si O Si O O O O O O O Si O O Si O Si O Si O Si O O O Si O O O Si O O Si Si O O O O O O Hf O O Hf O Hf O Hf O O Hf O O O O O O Hf O O Hf Hf O O Hf O Hf O O O O O O Hf Hf Hf O Hf O Hf Hf O Hf O O O O Hf O O O Hf Hf O O Hf O O O Hf O O Hf O O O Hf O O O Rb O Rb O O O U Rb Rb O Rb O O O Rb O U", "tags": "11101001111001111000000001101101110011010000100011111010011010010000101122212222121121212211212111112211211111222112112211221221122212111222122111111111111111111", "positions_angstrom": [[0.478, 8.44, 12.616], [9.777, 9.416, 12.172], [5.954, 6.14, 9.333], [5.727, 4.44, 7.5], [5.008, 8.868, 11.427], [9.86, 3.636, 6.101], [4.069, 10.345, 7.839], [7.666, 7.714, 10.639], [0.702, 1.573, 12.046], [6.849, 3.882, 9.902], [5.825, 8.036, 12.536], [3.89, 1.062, 5.497], [5.192, 7.603, 6.285], [6.072, 1.127, 10.926], [0.915, 4.674, 10.181], [3.232, 5.757, 9.339], [1.612, 6.004, 9.475], [2.062, 2.992, 5.849], [9.553, 6.292, 6.259], [6.739, 4.906, 8.658], [4.602, 10.347, 6.294], [10.162, 10.208, 6.727], [0.714, 2.523, 8.037], [4.682, 3.587, 5.413], [3.867, 2.398, 7.755], [8.383, 8.897, 12.85], [2.219, 1.24, 12.512], [0.279, 1.008, 5.929], [8.893, 2.276, 9.272], [8.497, 8.629, 9.58], [3.622, 2.554, 6.136], [1.423, 7.178, 10.574], [4.855, 1.611, 11.935], [7.437, 7.628, 12.278], [6.201, 0.14, 6.462], [4.479, 6.776, 9.128], [1.346, 7.074, 12.242], [0.592, 1.481, 10.45], [4.22, 1.172, 8.781], [3.229, 0.953, 10.049], [7.399, 4.626, 5.525], [4.439, 8.884, 5.587], [8.222, 4.952, 7.972], [5.248, 6.187, 5.49], [5.688, 1.474, 9.394], [1.017, 6.368, 7.966], [5.783, 4.693, 5.908], [9.318, 7.638, 8.594], [7.38, 1.087, 17.117], [0.083, 4.461, 11.588], [3.756, 9.712, 12.03], [3.474, 0.755, 11.648], [6.255, 3.21, 15.196], [8.778, 4.847, 6.425], [6.118, 10.024, 11.017], [7.301, 9.563, 6.964], [8.658, 9.953, 6.186], [0.52, 3.131, 12.479], [2.646, 6.853, 13.078], [10.303, 7.266, 7.35], [7.419, 1.899, 11.395], [10.142, 0.188, 8.281], [4.367, 7.405, 7.655], [8.114, 3.05, 10.439], [7.586, 9.566, 8.567], [0.325, 8.695, 6.696], [10.347, 1.604, 9.048], [0.586, 2.57, 6.421], [9.043, 4.071, 11.243], [6.732, 8.081, 6.562], [9.484, 9.496, 10.564], [4.454, 7.984, 10.213], [8.773, 9.513, 22.573], [5.274, 6.79, 22.772], [1.775, 8.265, 24.158], [7.145, 8.218, 20.142], [3.516, 1.869, 24.582], [0.021, 0.428, 23.052], [5.267, 4.261, 22.576], [0.021, 5.677, 23.059], [4.969, 8.047, 18.797], [5.276, 8.264, 24.162], [3.59, 2.965, 20.133], [8.749, 2.884, 18.81], [7.022, 0.426, 23.059], [3.431, 0.653, 16.869], [7.02, 1.866, 24.587], [7.031, 2.911, 20.759], [0.024, 9.56, 24.525], [1.772, 6.79, 22.77], [7.085, 8.075, 17.089], [8.712, 4.245, 20.435], [1.771, 1.541, 22.766], [1.573, 0.342, 18.916], [8.768, 3.013, 24.163], [1.834, 9.469, 20.436], [3.506, 0.133, 20.886], [1.838, 8.05, 18.888], [8.301, 9.631, 17.266], [5.143, 5.586, 18.967], [1.768, 3.012, 24.159], [7.027, 9.56, 24.535], [1.739, 5.572, 18.969], [10.468, 2.961, 20.813], [3.524, 7.12, 24.582], [7.056, 0.125, 20.946], [5.861, 2.994, 18.524], [5.374, 4.144, 20.38], [10.484, 1.595, 19.384], [3.47, 6.801, 19.438], [0.02, 1.866, 24.583], [3.522, 5.677, 23.057], [8.773, 6.791, 22.771], [7.045, 1.458, 19.321], [1.73, 4.09, 20.368], [8.771, 1.543, 22.77], [0.094, 6.856, 19.356], [9.024, 3.492, 15.861], [3.526, 9.563, 24.533], [0.025, 7.118, 24.586], [9.437, 8.398, 18.55], [8.839, 9.278, 20.481], [5.279, 9.511, 22.577], [5.272, 1.539, 22.773], [6.988, 5.435, 20.872], [8.775, 8.264, 24.16], [7.021, 5.676, 23.06], [0.034, 5.44, 20.91], [3.507, 8.146, 20.876], [3.521, 0.427, 23.056], [7.012, 4.309, 24.536], [1.778, 9.512, 22.572], [5.337, 0.391, 19.027], [5.268, 3.014, 24.161], [10.167, 0.465, 12.652], [0.036, 0.206, 20.945], [5.223, 9.38, 20.382], [8.762, 4.263, 22.578], [7.026, 7.116, 24.587], [1.768, 4.261, 22.576], [6.825, 6.792, 18.63], [0.014, 4.308, 24.533], [3.517, 4.312, 24.534], [3.493, 5.367, 20.943], [7.756, 0.915, 14.21], [3.522, 3.282, 17.227], [5.432, 4.602, 12.574], [8.801, 5.814, 19.032], [0.263, 5.784, 12.48], [7.606, 6.279, 13.027], [3.507, 1.777, 18.352], [1.511, 9.314, 16.314], [5.15, 7.079, 15.23], [7.025, 5.363, 17.031], [9.085, 6.61, 15.207], [8.812, 0.281, 19.046], [1.382, 2.88, 18.706], [0.048, 8.148, 20.857], [1.354, 3.715, 15.656], [9.376, 9.618, 15.765], [7.333, 3.36, 16.778]]}, "structure_after_r2SCAN": {"cell_angstrom": [10.5, 10.5, 30.0], "elements": "O Si O O Si O O O Si O O O Si Si O O Si O O Si Si Si O O O O O O O Si Si O O Si O Si Si O Si O O O O O O O Si O O Si O Si O Si O Si O O O Si O O O Si O O Si Si O O O O O O Hf O O Hf O Hf O Hf O O Hf O O O O O O Hf O O Hf Hf O O Hf O Hf O O O O O O Hf Hf Hf O Hf O Hf Hf O Hf O O O O Hf O O O Hf Hf O O Hf O O O Hf O O Hf O O O Hf O O O Rb O Rb O O O U Rb Rb O Rb O O O Rb O U", "tags": "11101001111001111000000001101101110011010000100011111010011010010000101122212222121121212211212111112211211111222112112211221221122212111222122111111111111111111", "positions_angstrom": [[0.448, 8.454, 12.601], [9.755, 9.447, 12.172], [5.959, 6.148, 9.314], [5.727, 4.44, 7.5], [5.003, 8.866, 11.415], [9.86, 3.636, 6.101], [4.069, 10.345, 7.839], [7.666, 7.725, 10.616], [0.718, 1.59, 12.035], [6.846, 3.882, 9.893], [5.826, 8.026, 12.505], [3.89, 1.062, 5.497], [5.192, 7.603, 6.285], [6.076, 1.117, 10.899], [0.915, 4.683, 10.167], [3.23, 5.76, 9.334], [1.609, 6.012, 9.476], [2.062, 2.992, 5.849], [9.553, 6.292, 6.259], [6.739, 4.906, 8.658], [4.602, 10.347, 6.294], [10.162, 10.208, 6.727], [0.714, 2.523, 8.037], [4.682, 3.587, 5.413], [3.867, 2.398, 7.755], [8.346, 8.95, 12.821], [2.231, 1.248, 12.497], [0.279, 1.008, 5.929], [8.896, 2.292, 9.235], [8.506, 8.64, 9.581], [3.622, 2.554, 6.136], [1.399, 7.201, 10.548], [4.875, 1.607, 11.916], [7.444, 7.65, 12.257], [6.201, 0.14, 6.462], [4.479, 6.776, 9.128], [1.325, 7.1, 12.216], [0.601, 1.488, 10.438], [4.22, 1.172, 8.781], [3.235, 0.955, 10.046], [7.399, 4.626, 5.525], [4.439, 8.884, 5.587], [8.222, 4.952, 7.972], [5.248, 6.187, 5.49], [5.692, 1.482, 9.369], [1.017, 6.368, 7.966], [5.783, 4.693, 5.908], [9.318, 7.638, 8.594], [7.241, 1.432, 16.887], [0.083, 4.474, 11.577], [3.762, 9.713, 12.03], [3.488, 0.758, 11.648], [6.151, 3.52, 14.945], [8.778, 4.847, 6.425], [6.1, 10.014, 10.966], [7.301, 9.563, 6.964], [8.658, 9.953, 6.186], [0.536, 3.147, 12.448], [2.643, 6.9, 13.026], [10.303, 7.266, 7.35], [7.438, 1.873, 11.336], [10.142, 0.188, 8.281], [4.367, 7.405, 7.655], [8.119, 3.052, 10.415], [7.586, 9.566, 8.567], [0.325, 8.695, 6.696], [10.347, 1.604, 9.048], [0.586, 2.57, 6.421], [9.05, 4.068, 11.216], [6.732, 8.081, 6.562], [9.487, 9.515, 10.555], [4.438, 7.982, 10.206], [8.644, 9.892, 22.302], [5.145, 7.17, 22.502], [1.646, 8.644, 23.887], [7.033, 8.58, 19.886], [3.387, 2.248, 24.311], [-0.109, 0.807, 22.781], [5.138, 4.64, 22.305], [-0.108, 6.056, 22.788], [4.858, 8.377, 18.554], [5.147, 8.643, 23.892], [3.444, 3.334, 19.883], [8.6, 3.241, 18.548], [6.893, 0.806, 22.788], [3.382, 0.812, 16.729], [6.89, 2.245, 24.316], [6.906, 3.281, 20.518], [-0.105, 9.939, 24.254], [1.643, 7.169, 22.5], [6.986, 8.378, 16.87], [8.586, 4.614, 20.172], [1.641, 1.92, 22.495], [1.421, 0.684, 18.636], [8.639, 3.392, 23.892], [1.702, 9.829, 20.179], [3.372, 0.518, 20.557], [1.712, 8.406, 18.635], [8.153, 9.961, 17.049], [4.965, 5.913, 18.688], [1.639, 3.392, 23.889], [6.898, 9.939, 24.265], [1.61, 5.913, 18.665], [10.33, 3.324, 20.547], [3.394, 7.5, 24.311], [6.939, 0.479, 20.693], [5.706, 3.33, 18.303], [5.212, 4.483, 20.117], [10.343, 1.957, 19.131], [3.336, 7.166, 19.19], [-0.109, 2.245, 24.312], [3.392, 6.056, 22.786], [8.644, 7.17, 22.5], [6.928, 1.808, 19.108], [1.611, 4.442, 20.103], [8.642, 1.923, 22.499], [-0.026, 7.22, 19.111], [8.841, 3.831, 15.63], [3.397, 9.942, 24.263], [-0.104, 7.497, 24.316], [9.338, 8.762, 18.3], [8.724, 9.637, 20.238], [5.15, 9.89, 22.306], [5.143, 1.919, 22.502], [6.847, 5.819, 20.535], [8.646, 8.643, 23.889], [6.892, 6.055, 22.79], [-0.088, 5.805, 20.635], [3.381, 8.521, 20.616], [3.392, 0.806, 22.785], [6.882, 4.688, 24.266], [1.649, 9.891, 22.302], [5.255, 0.704, 18.774], [5.139, 3.394, 23.891], [10.178, 0.487, 12.63], [-0.088, 0.571, 20.672], [5.114, 9.715, 20.133], [8.633, 4.642, 22.308], [6.896, 7.496, 24.317], [1.639, 4.641, 22.306], [6.681, 7.087, 18.426], [-0.116, 4.688, 24.262], [3.388, 4.691, 24.263], [3.347, 5.74, 20.674], [7.836, 1.336, 14.096], [3.393, 3.378, 16.868], [5.34, 4.735, 12.653], [8.702, 6.165, 18.748], [0.265, 5.802, 12.453], [7.668, 6.296, 12.972], [3.382, 2.003, 18.154], [1.382, 9.664, 16.103], [4.935, 7.311, 15.234], [6.852, 5.678, 16.819], [8.954, 6.854, 15.256], [8.681, 0.637, 18.794], [1.26, 3.224, 18.459], [-0.076, 8.505, 20.612], [1.112, 4.325, 15.915], [9.257, 9.986, 15.567], [7.164, 3.67, 16.565]]}, "run_times": ["melt and quench of 2 cells with the learned potential PET-MAD, 64 runs (161 atoms): 2,244 to 7,553 s each on 4 vCPUs (AMD EPYC, Intel Xeon).", "r²SCAN relaxation, 122 runs (161 atoms): 326 to 2,683 s each on 16 vCPUs (AMD EPYC, Intel Xeon).", "HSE06 single point, 2 runs (161 atoms): 611 to 837 s each on 16 vCPUs (AMD EPYC)."]}